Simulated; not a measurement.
{"formula": "Rb2KCoF6", "space_group": "C2/m", "property": "surface energy and band edges", "of": {"face": "(1 1 -1)", "termination": "half a plane of Rb, with F at 0.29 Å beneath it as cut"}, "method": {"name": "r²SCAN+U (U = 2.3 eV on Co) on a slab", "program": "dft"}, "notes": ["The cut leaves half of one plane on each side, and a face that ends in a whole plane can have very different values.", "The cut breaks 30.8 Rb–F (2.88 to 3.37 Å) and 5.1 K–F (2.52 Å) bonds per nm², for the two new faces together.", "In the slab, the orbitals that have a U started from the crystal's own filling. The free atoms were slightly shaken. The outer ions' other fillings weren't searched, and one may lie lower.", "The slab is bare and stoichiometric. A learned potential (PET-OMat) chose its cut and starting positions, from which r²SCAN+U relaxed it.", "The remaining notes are on the crystal's structure and ground state.", "In our tests on five chlorides and bromides, the gap in r²SCAN with a U was up to 1.5 eV too narrow. We have tested no fluoride, whose gap may be several eV too narrow.", "r²SCAN+U can choose the wrong magnetic order, or give one to a crystal that really has none.", "With a U, an order of the d orbitals can distort a crystal far more than it really does."], "caution": "Some of these results are doubtful; see the notes after them.", "values": {"surface_energy_J_per_m2": null, "ionisation_energy_eV": null, "electron_affinity_eV": null}, "structure": {"cell": {"a": 10.757, "b": 6.196, "c": 6.255, "beta": 124.67}, "sites": [["Rb", "4i", 0.2477, 0, 0.7454], ["K", "2a", 0, 0, 0], ["Co", "2d", 0, 0.5, 0.5], ["F", "4i", 0.2831, 0, 0.2382], ["F", "8j", 0.0243, 0.2792, 0.3137]], "relaxed_in": "r²SCAN+U (U = 2.3 eV on Co)", "starting_structure": "a calculated one from the Materials Project", "slab": {"atoms": 60, "thickness_A": 13.2, "surface_cell": {"a": 6.28, "b": 12.41, "gamma": 90.3}}}, "ground_state": {"method": "r²SCAN+U", "program": "dft", "energy_above_hull_meV_per_atom": 0, "magnetic_order": "antiferromagnetic"}, "notes_on_the_results": {"notes": ["The slab, or the cell that it's set against, may not have kept the crystal's state of spins and orbitals. So its figures are unreliable, and none is given as a value.", "The remaining notes are on the crystal's structure and ground state.", "The crystal's relaxation began in space group Fm-3m with 10 atoms in the primitive cell, and didn't keep that symmetry.", "Against the structure on which the magnetic orders were first compared, the lowest one's relaxation strains the crystal by up to 1.1% and shifts atoms by up to 0.28 Å."], "on_the_method": {"known_error": "None applies, since it gives no value."}}, "run_times": {"this_property": ["The learned potential PET-OMat, first guess at the structure, which DFT may not use (20 atoms): 9 s on 4 vCPUs (Intel Xeon).", "The learned potential PET-OMat, screening and relaxations of candidate slabs, 3 runs (at most 96 atoms): from 1.9 min (1 face) to 9.4 min (12 faces) on 16 vCPUs (AMD EPYC), summing to 16 min.", "r²SCAN+U single point, 9 runs (spin-polarised): from 12 s (20 atoms, 40 k-points) to 5.2 min (100 atoms, 8 k-points, cell with vacuum) on 16 vCPUs, summing to 12 min.", "r²SCAN+U relaxation in a fixed cell, 8 runs (spin-polarised): from 25 s (20 atoms, 40 k-points, 5 steps) to 11 min (60 atoms, 6 k-points, cell with vacuum, 22 steps) on 16 vCPUs (AMD EPYC), summing to 30 min.", "r²SCAN+U single point with band energies (100 atoms, 8 k-points, bands at 17 k-points, spin-polarised, cell with vacuum): 4.4 min on 16 vCPUs (AMD EPYC).", "r²SCAN+U single point with band energies (20 atoms, 24 k-points, bands at 1 k-point, spin-polarised): 13 s on 4 vCPUs (AMD EPYC).", "HSE06 single point with band energies (20 atoms, 24 k-points, bands at 1 k-point, spin-polarised): 58 s on 16 vCPUs (Intel Xeon).", "Together these used 17 vCPU-hours.", "These runs were for 4 cuts of its faces together."]}}